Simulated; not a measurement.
{"formula": "K3LiPu2Se6", "space_group": "C2/m", "property": "effective masses", "method": {"name": "r²SCAN+rVV10 without spin–orbit coupling or phonons, as the bare bands' conductivity masses, averaged over each edge's carriers at 300 K", "program": "The DFT code and BoltzTraP2 26.3.1"}, "notes": ["A carrier's mass is the harmonic mean over directions.", "The distance to the next band is the least at one k-point, among the states within 0.1 eV of the edge.", "A density-of-states mass is that of one band with both spins which would hold as many carriers.", "The moments are held in their order, which a real crystal may have lost at 300 K. Another order, even of nearly the same energy, can halve or double a heavy mass.", "Values are capped at 50 mₑ. A heavier mass is only rough, and the interpolation's noise can make it far too light.", "In reality an actinide's 5f bands are much changed by spin–orbit coupling and by correlation, which are left out, so the figures for any edge that is made of them are only a rough guide.", "Coordinates of k are in the reciprocal axes of the conventional cell.", "The remaining notes are on the crystal's structure and ground state.", "A partly filled 5f shell has several states in r²SCAN, and a calculation can end in one that is up to 0.1 eV per atom above the lowest, with another gap and another ranking of the magnetic orders.", "r²SCAN puts the filled 5f levels of plutonium too high and the empty ones too low, so the real gap may be much wider than r²SCAN's.", "r²SCAN+rVV10 can choose the wrong magnetic order, or give one to a crystal that really has none."], "caution": "Some of these results are doubtful; see the notes after them.", "structure": {"cell": {"a": 7.343, "b": 12.721, "c": 7.732, "beta": 108.32}, "sites": [["K", "2a", 0, 0, 0], ["K", "4g", 0, 0.3394, 0], ["Li", "2d", 0, 0.5, 0.5], ["Pu", "4h", 0, 0.1673, 0.5], ["Se", "4i", 0.2251, 0, 0.698], ["Se", "8j", 0.2386, 0.3286, 0.702]], "relaxed_in": "r²SCAN+rVV10", "starting_structure": "a calculated one from the Alexandria database"}, "values": {"electron_mass_mₑ": 6.8, "electron_masses_by_direction_mₑ": {"along a": 4.4, "along b": 4.9, "normal to the ab plane": "over 50"}, "electron_density_of_states_mass_mₑ": 8.6, "effective_density_of_conduction_states_at_300_K_per_cm3": 6.3e+20, "conduction_bottom_at": "zone-boundary point k = (0.5, 0.5, 0)", "distance_to_the_next_conduction_band_of_its_spin_eV": 0.01, "distance_to_the_conduction_bottom_of_the_other_spin_eV": 1.63, "hole_mass_mₑ": 8.6, "hole_masses_by_direction_mₑ": {"along b": 6.1, "at 4° from a": 6.7, "at 4° from the normal to the ab plane": 28}, "hole_density_of_states_mass_mₑ": 7.8, "effective_density_of_valence_states_at_300_K_per_cm3": 5.5e+20, "valence_top_at": "Γ", "distance_to_the_next_valence_band_of_its_spin_eV": 0.0, "distance_to_the_valence_top_of_the_other_spin_eV": 0.58}, "ground_state": {"method": "r²SCAN+rVV10", "program": "dft", "energy_above_hull_meV_per_atom": 35, "magnetic_order": "ferromagnetic", "kind_of_order_is_decided_in_this_method": false}, "notes_on_the_results": {"notes": ["Electrons, whose edge lies at the zone-boundary point k = (0.5, 0.5, 0): 4.38 mₑ along a, 4.87 along b and 230 normal to the ab plane, with a harmonic mean of 6.85. Their density-of-states mass, that of one band with both spins which would hold as many carriers as all their valleys do, is 8.62 mₑ. At the edge's own wavevector, the next band of its spin lies 0.19 eV higher. Among the states within 0.1 eV of the edge, that vertical distance falls to about 0.01 eV. The other spin's edge lies about 1.63 eV higher.", "HSE06 puts the conduction bottom at Γ, so the electrons' masses may differ from these.", "HSE06 puts the valence top at zone-boundary point k = (0.5, 0.5, −0.5), so the holes' masses may differ from these.", "The gap of these bands, 0.37 eV, is well under HSE06's, 1.26, so their edges may be other states than the real ones, or have other shapes.", "A check of the slopes at some points suggests that the interpolation makes the electrons about 10% too heavy.", "The remaining notes are on the crystal's structure and ground state.", "The ground state's moments on plutonium are the spins alone, without the orbital moments that spin–orbit coupling brings. The real moments on plutonium, and their order, may be quite different, or they may vanish.", "The magnetic order is undecided, since the states that were compared may fill their orbitals differently."], "on_the_method": {"known_error": "We have no test on magnets or on bands as narrow as its electrons' and holes', whose masses depend strongly on the functional, and whose real carriers often hop as small polarons."}}, "run_times": {"this_property": ["r²SCAN+rVV10 single point with band energies, 5 runs (12 atoms, 5×5×5 k-mesh, spin-polarised): from 38 s (bands at 55 k-points) to 4.8 min (bands at 298 k-points) on 16 vCPUs, summing to 12 min.", "BoltzTraP2, band interpolation and Boltzmann transport (12 atoms, 8 bands, 574 irreducible k-points): 7 s on 4 vCPUs (Intel Xeon).", "Together these used 3.2 vCPU-hours."]}}